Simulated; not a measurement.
{"material": "amorphous SiO₂/largely crystalline HfO₂ with an oxide layer of 50% Li and 50% Sn, at 3.6×10¹⁴ cations/cm²", "family": "thinner and thicker dipole layers between amorphous silica and largely crystalline hafnia", "design": {"dopant": "Sn", "codopant": "Li", "share": 50, "cations": 4}, "added_cations_1e14_per_cm2": {"Li": 1.81, "Sn": 1.81}, "method": "Learned potentials made this structure. NEP89 quenched the two films, and PET-MAD relaxed them, and then, with every mass set to 25 u, melted the middle of the stack at 5000 K, held it at 3200 K for 4.5 ps, cooled it to 1400 K in 9 ps and then to 100 K, and relaxed it. r²SCAN at 500 eV (PAW, Γ point, dipole correction) then relaxed it for up to 12 steps, towards 0.12 eV/Å. Atoms tagged 0 stayed where the potentials put them, and those tagged 2 moved as one body. The undoped stacks' and crystalline oxides' values were calculated beforehand in the DFT code, with the same PAW files. A threshold shift is the vacuum step of a blank, which is the same stack with a layer of HfO₂, less this stack's. The blank's layer has as many cations as this one. What HSE06 adds to the blank is taken from a blank with eight. No cell was tested for whether bonds still join the silica to the hafnia.", "check_against_measurements": "At this dose the method failed its check. With La, Al and Y, mean shifts from the blank were 0.165 V off, where predicting no shift gives 0.166, though the three came out in the measured order. From the stack with no layer, which wasn't the check's zero, they were 0.05 V off. The measured values were interpolated or scaled from other doses, and the other elements and quantities are unchecked at this one. No measured shift was compared for Li. No measured shift was compared for Sn.", "limits": "There is no silicon channel, gate metal or fixed charge, and the layer was put at the interface by hand. The potentials have no explicit long-range electrostatics. PET-MAD's energies favour large dipoles more than r²SCAN's do, so it probably exaggerates differences between layers. The slab's free faces can set its gap. The melt's height is fixed by an assumed volume for each oxide, which the added thickness mostly repeats.", "note": "This is one small glass. Its step scatters from glass to glass by 0.6 to 1.2 V, depending on the layer, so only the mean of many is a prediction. A state's shares are as the DFT code divides it among the atoms, and another division would give other shares.", "zero_of_the_shifts": "The blank only adds HfO₂ to HfO₂, which should shift nothing, yet its vacuum step lies 0.21 ± 0.05 V from that of the stack with no layer, for an unknown cause. So the zero of these shifts is unsure by about that much, and those from the blank were mostly more negative than the measured ones.", "threshold_shift_of_all_cells_V": {"mean": -0.306, "standard_error": 0.077, "cells": 124, "mean_from_the_stack_with_no_layer": -0.094}, "r2SCAN": {"vacuum_step_hafnia_less_silica_eV": -1.926, "slab_gap_eV": 2.543, "highest_filled_state_shares": {"Si": 0.0, "O": 0.94, "Hf": 0.0, "Sn": 0.03, "Li": 0.03}, "lowest_empty_state_shares": {"Si": 0.0, "O": 0.54, "Hf": 0.11, "Sn": 0.33, "Li": 0.0}, "threshold_shift_V": 0.915, "largest_force_left_eV_per_angstrom": 0.593, "dopants": {"Li": {"effective_coordination_number": 2.49, "oxygen_bond_angstrom": 1.94, "share_of_its_oxygens_on_Si": 0.17, "share_of_its_oxygens_on_Hf": 0.83}, "Sn": {"effective_coordination_number": 4.55, "oxygen_bond_angstrom": 2.012, "share_of_its_oxygens_on_Si": 0.22, "share_of_its_oxygens_on_Hf": 0.78}}, "Si_O_Si_bridges": 43, "oxygens_on_one_Si": 10, "O_O_bonds": 0}, "structure_from_the_learned_potentials": {"cell_angstrom": [10.5, 10.5, 27.0], "elements": "Si O Si Si Si O O O O Si O O Si O O O O O Si O O Si O O Si Si O Si O Si O O O O Si O O Si O Si O O O Si Si O Si Si Si O Si O O O Si O O O O O O O O Si O O O O O Si O O Hf O Hf O O O O O O Hf O O O Hf Hf O Hf O O Hf Hf Hf O O Hf O Hf O O Hf Hf Hf O Hf O O O Hf O O Hf Hf Hf O O O O O O Hf O O Hf O O O O O O O O O O Hf O O Hf Hf O O O O O O Sn Sn O Li Li O O", "tags": "000010011100010000011100110110011101101110000110110000111001101111001000221212122212212122222111211121122122221122122121122111222221111112111111111111111", "positions_angstrom": [[8.664, 9.329, 6.088], [10.185, 8.838, 6.028], [7.684, 6.596, 5.942], [7.259, 2.282, 8.367], [7.801, 7.683, 11.571], [2.057, 10.131, 6.009], [5.978, 1.662, 7.574], [2.516, 5.479, 10.63], [3.811, 7.439, 11.759], [2.832, 2.396, 8.943], [9.453, 3.037, 5.095], [3.985, 9.291, 7.485], [4.941, 5.082, 6.115], [9.725, 9.753, 9.675], [10.035, 4.465, 7.344], [1.264, 8.725, 8.073], [8.048, 9.364, 7.608], [1.68, 3.224, 8.141], [7.469, 8.053, 8.408], [4.709, 9.802, 12.877], [3.556, 7.299, 9.169], [8.763, 5.657, 13.429], [6.226, 5.941, 5.598], [8.746, 0.332, 5.478], [5.281, 4.388, 9.053], [3.804, 6.4, 10.494], [8.416, 2.32, 7.252], [9.096, 0.656, 10.304], [4.198, 3.212, 9.113], [5.539, 1.998, 6.028], [4.389, 0.881, 5.757], [9.289, 4.135, 13.599], [0.677, 7.559, 10.313], [7.863, 1.282, 9.459], [3.386, 0.126, 6.799], [2.444, 2.019, 10.457], [1.68, 10.025, 10.323], [2.026, 5.938, 5.962], [8.483, 0.605, 11.772], [4.872, 8.719, 11.715], [6.761, 3.704, 8.992], [6.88, 1.986, 5.105], [7.811, 8.13, 5.34], [4.512, 8.522, 8.786], [0.859, 4.606, 8.258], [10.431, 1.586, 10.336], [1.32, 0.992, 10.972], [1.22, 8.806, 6.452], [0.974, 6.023, 10.763], [5.103, 5.428, 10.296], [9.922, 4.499, 5.715], [8.8, 5.603, 5.319], [1.813, 5.718, 7.563], [5.887, 7.891, 8.267], [9.555, 3.123, 14.869], [0.264, 5.025, 9.702], [6.223, 7.859, 11.858], [4.932, 5.23, 7.718], [3.539, 5.602, 5.496], [8.327, 6.156, 11.945], [9.79, 6.714, 14.204], [0.9, 5.006, 5.198], [4.778, 9.347, 10.184], [0.679, 8.999, 9.575], [7.932, 7.892, 9.948], [5.752, 3.692, 16.064], [4.967, 3.49, 5.804], [1.839, 7.519, 5.709], [8.509, 8.678, 12.593], [8.409, 1.913, 5.681], [7.998, 6.759, 7.556], [3.024, 1.074, 8.042], [6.195, 5.16, 20.38], [7.307, 3.41, 20.089], [5.551, 8.905, 16.319], [10.028, 10.407, 19.892], [2.613, 5.222, 14.588], [7.637, 1.66, 21.903], [7.112, 9.238, 14.91], [4.828, 1.657, 21.855], [10.027, 3.402, 19.887], [3.531, 10.407, 21.478], [6.722, 7.253, 16.413], [2.059, 10.406, 20.086], [7.308, 10.412, 20.09], [3.491, 7.492, 18.089], [0.943, 1.657, 20.368], [6.22, 5.076, 18.235], [0.945, 8.657, 20.371], [2.386, 8.658, 21.901], [2.386, 1.66, 21.894], [8.783, 3.407, 21.476], [0.945, 5.156, 20.369], [1.931, 4.675, 16.395], [5.207, 0.432, 15.987], [0.922, 0.051, 16.318], [6.196, 8.661, 20.378], [4.409, 2.653, 13.089], [10.472, 6.918, 17.73], [0.361, 3.57, 15.746], [4.779, 10.41, 19.895], [7.158, 5.254, 16.395], [1.353, 6.724, 14.023], [8.782, 10.409, 21.478], [7.639, 5.158, 21.905], [1.062, 10.352, 14.268], [10.08, 1.658, 21.848], [4.829, 5.158, 21.854], [2.057, 6.907, 20.087], [6.192, 1.66, 20.379], [0.706, 1.584, 18.301], [1.774, 8.591, 13.812], [3.531, 6.906, 21.479], [3.529, 3.407, 21.478], [9.99, 0.043, 17.69], [10.026, 6.906, 19.888], [4.829, 8.657, 21.851], [3.79, 8.077, 16.234], [2.386, 5.157, 21.9], [7.502, 5.943, 14.442], [2.856, 0.724, 14.879], [8.785, 6.907, 21.479], [7.639, 8.663, 21.905], [3.038, 2.996, 16.913], [4.746, 3.701, 17.82], [3.516, 5.537, 17.614], [4.778, 6.907, 19.895], [10.081, 5.155, 21.844], [4.778, 3.407, 19.896], [2.058, 3.409, 20.083], [10.081, 8.652, 21.847], [5.29, 8.615, 18.255], [1.471, 8.356, 18.282], [9.343, 8.589, 17.208], [6.798, 1.308, 14.262], [8.507, 7.883, 15.395], [0.823, 5.103, 18.225], [7.307, 6.911, 20.095], [8.288, 0.033, 13.628], [6.828, 1.839, 16.292], [5.908, 2.023, 18.129], [8.95, 6.021, 16.807], [8.352, 0.878, 17.125], [1.123, 6.619, 16.113], [9.708, 9.489, 14.685], [0.696, 5.881, 12.32], [2.737, 0.872, 16.983], [4.683, 1.004, 13.942], [1.21, 0.816, 12.549], [10.32, 3.313, 17.998], [3.915, 4.194, 13.7], [9.622, 1.575, 14.388], [8.273, 3.387, 15.914]]}, "structure_after_r2SCAN": {"cell_angstrom": [10.5, 10.5, 27.0], "elements": "Si O Si Si Si O O O O Si O O Si O O O O O Si O O Si O O Si Si O Si O Si O O O O Si O O Si O Si O O O Si Si O Si Si Si O Si O O O Si O O O O O O O O Si O O O O O Si O O Hf O Hf O O O O O O Hf O O O Hf Hf O Hf O O Hf Hf Hf O O Hf O Hf O O Hf Hf Hf O Hf O O O Hf O O Hf Hf Hf O O O O O O Hf O O Hf O O O O O O O O O O Hf O O Hf Hf O O O O O O Sn Sn O Li Li O O", "tags": "000010011100010000011100110110011101101110000110110000111001101111001000221212122212212122222111211121122122221122122121122111222221111112111111111111111", "positions_angstrom": [[8.664, 9.329, 6.088], [10.185, 8.838, 6.028], [7.684, 6.596, 5.942], [7.259, 2.282, 8.367], [7.658, 7.551, 11.557], [2.057, 10.131, 6.009], [5.978, 1.662, 7.574], [2.482, 5.449, 10.645], [3.671, 7.416, 11.759], [2.836, 2.401, 8.919], [9.453, 3.037, 5.095], [3.985, 9.291, 7.485], [4.941, 5.082, 6.115], [9.744, 9.708, 9.554], [10.035, 4.465, 7.344], [1.264, 8.725, 8.073], [8.048, 9.364, 7.608], [1.68, 3.224, 8.141], [7.469, 8.053, 8.408], [4.801, 9.676, 12.944], [3.554, 7.287, 9.163], [9.009, 5.584, 13.228], [6.226, 5.941, 5.598], [8.746, 0.332, 5.478], [5.277, 4.376, 9.041], [3.775, 6.378, 10.481], [8.416, 2.32, 7.252], [9.077, 0.561, 10.197], [4.204, 3.192, 9.115], [5.539, 1.998, 6.028], [4.389, 0.881, 5.757], [9.576, 4.081, 13.55], [0.674, 7.545, 10.323], [7.821, 1.246, 9.459], [3.386, 0.126, 6.799], [2.387, 2.036, 10.423], [1.657, 10.008, 10.334], [2.026, 5.938, 5.962], [8.512, 0.272, 11.66], [4.798, 8.64, 11.706], [6.765, 3.702, 8.999], [6.88, 1.986, 5.105], [7.811, 8.13, 5.34], [4.512, 8.522, 8.786], [0.859, 4.606, 8.258], [10.36, 1.553, 10.267], [1.262, 0.998, 10.892], [1.22, 8.806, 6.452], [0.936, 5.998, 10.72], [5.056, 5.388, 10.302], [9.922, 4.499, 5.715], [8.8, 5.603, 5.319], [1.813, 5.718, 7.563], [5.887, 7.891, 8.267], [9.626, 3.025, 14.789], [0.229, 4.994, 9.69], [6.049, 7.611, 11.665], [4.932, 5.23, 7.718], [3.539, 5.602, 5.496], [8.437, 6.106, 11.78], [9.879, 6.717, 14.081], [0.9, 5.006, 5.198], [4.712, 9.34, 10.209], [0.69, 8.973, 9.55], [7.914, 7.965, 9.985], [5.803, 3.559, 15.879], [4.967, 3.49, 5.804], [1.839, 7.519, 5.709], [8.011, 8.426, 12.908], [8.409, 1.913, 5.681], [7.998, 6.759, 7.556], [3.024, 1.074, 8.042], [6.181, 5.145, 20.187], [7.292, 3.395, 19.897], [5.45, 8.915, 16.098], [10.014, 10.393, 19.699], [2.528, 5.146, 14.405], [7.623, 1.646, 21.711], [7.229, 9.544, 15.167], [4.814, 1.643, 21.663], [10.013, 3.388, 19.695], [3.516, 10.392, 21.286], [6.481, 7.159, 15.826], [2.044, 10.392, 19.894], [7.294, 10.398, 19.897], [3.469, 7.514, 17.948], [0.929, 1.642, 20.176], [6.218, 5.067, 18.002], [0.931, 8.643, 20.179], [2.372, 8.644, 21.708], [2.372, 1.645, 21.702], [8.769, 3.393, 21.284], [0.931, 5.141, 20.177], [1.991, 4.834, 16.301], [5.09, 0.466, 15.804], [0.797, -0.105, 16.13], [6.182, 8.647, 20.185], [4.22, 2.542, 12.856], [10.345, 6.922, 17.543], [0.556, 3.204, 15.691], [4.765, 10.396, 19.703], [7.11, 5.201, 16.087], [1.402, 6.748, 13.886], [8.768, 10.395, 21.286], [7.625, 5.144, 21.713], [0.988, 10.251, 14.048], [10.066, 1.644, 21.655], [4.815, 5.144, 21.662], [2.043, 6.893, 19.895], [6.178, 1.646, 20.186], [0.717, 1.573, 18.034], [1.848, 8.596, 13.582], [3.517, 6.892, 21.287], [3.514, 3.393, 21.286], [9.893, -0.165, 17.566], [10.012, 6.892, 19.695], [4.815, 8.642, 21.658], [3.631, 8.128, 16.119], [2.372, 5.142, 21.708], [7.681, 5.772, 14.189], [2.646, 0.914, 14.733], [8.771, 6.893, 21.287], [7.625, 8.649, 21.712], [3.022, 3.076, 16.864], [4.842, 3.639, 17.645], [3.533, 5.568, 17.418], [4.764, 6.893, 19.702], [10.067, 5.141, 21.652], [4.764, 3.393, 19.703], [2.044, 3.394, 19.89], [10.067, 8.638, 21.655], [5.321, 8.563, 18.01], [1.285, 8.389, 18.114], [9.218, 8.543, 16.929], [6.743, 1.391, 14.063], [8.347, 7.828, 15.026], [0.75, 5.097, 18.004], [7.293, 6.896, 19.902], [8.209, 0.05, 13.551], [6.85, 1.73, 16.124], [5.943, 1.964, 17.958], [8.823, 6.037, 16.627], [8.417, 0.908, 17.069], [1.117, 6.65, 15.959], [9.717, 9.415, 14.369], [0.609, 5.803, 12.267], [1.872, 1.571, 16.406], [4.636, 1.025, 13.845], [1.135, 0.884, 12.469], [10.087, 3.382, 17.812], [3.033, 3.864, 12.907], [9.576, 1.497, 14.293], [8.378, 3.352, 15.819]]}, "run_times": ["melt and quench of 2 cells with the learned potential PET-MAD, 64 runs (153 atoms): 2,410 to 6,810 s each on 4 vCPUs (AMD EPYC, Intel Xeon).", "r²SCAN relaxation, 128 runs (153 atoms): 100 to 807 s each on 16 vCPUs (AMD EPYC, Intel Xeon).", "HSE06 single point, 4 runs (153 atoms): 536 to 932 s each on 16 vCPUs (AMD EPYC, Intel Xeon)."]}